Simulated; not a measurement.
{"material": "Yb on CdTe(001)", "family": "semiconductors under one contact", "design": {"semiconductor": "CdTe", "face": "(001)", "contact": "Yb"}, "name": "Yb on CdTe(001)", "semiconductor": "CdTe", "semiconductor_face": "(001)", "contact": "Yb", "contact_structure": "fcc", "contact_space_group": "Fm-3m", "spin": "none, so any magnetic order is left out", "terminating_element": null, "segregated_element": null, "method": "Periodic cells of alternating semiconductor and contact, each with two interfaces and its own orientation of the contact, which takes the strain. The learned potential PET-MAD chose each cell's endings and arrangement. Our DFT code then relaxed all but the semiconductor's middle in r²SCAN (PAW, 480 eV). A barrier joins r²SCAN's Fermi level to the bulk's HSE06 band edges through the electrostatic potential in that middle, with spin–orbit coupling in the valence edge. It and the interface energy are means of the cell's two interfaces. The interface energy is against the bulk semiconductor and the strained contact, whose strain energy is r²SCAN's, at the chemical potentials given, which are in the middle of any range that is left free, and against the pure element for any added atoms. What any stress in that crystal adds to their difference is taken out. The comparison with measurements doesn't test that strain energy. The interface energy with no reservoir has each cell at the potentials that favour it least, of those that the two crystals allow. A relaxation has settled once its forces are under 0.12 eV/Å and the next step promises under 0.03 eV, or once they are under 0.35 eV/Å and two steps have gained under 0.03 eV.", "check_against_measurements": {"summary": "The calculated electron barriers were compared with 84 published values, for cleanly laid metals and a few silicides on 16 semiconductors, and their difference between two semiconductors under one contact was 0.42 eV off (root mean square), or 0.38 eV without two partly finished cases. Diamond, SiC, GaN and ZnO were then set aside, as their barriers had been 0.6 to 1.2 eV off in separate checks of changing the contact, and on the other eleven it was 0.30 eV off, against 0.58 eV for predicting none, with barriers that were 0.16 eV too low on average, and nearly 0.4 eV on ZnS, ZnTe and CdTe. The difference between two contacts on one III–V crystal was worse than predicting none, and so was that between two nitrides or other such compounds on Si or Ge. On Ge, counting a later comparison, six of the seven contacts that were calculated under 0.35 eV measure 0.49 to 0.60. The ordered alloys, InAs, GaSb, AlSb, AlP, BP, BAs, BeTe, CdSe, the polar faces of CdS, compound contacts on any of these but Si and Ge, hole barriers, interface energies and the effect of changing the face are unchecked.", "properties": {"electron barrier": {"bar": "missed, with an error in a change of 0.42 eV, against a bar of 0.40 and 1.50 for predicting no change, once two partly finished cases are counted", "least_change_taken_as_resolved": "0.45 eV"}}, "failed": {"a barrier's change between two contacts on one III–V crystal": "an error in a change of 0.22 eV, against a bar of 0.40 and 0.17 for predicting no change", "a barrier's change between two nitrides or other such compounds on Si or Ge": "an error in a change of 0.36 eV, against a bar of 0.40 and 0.26 for predicting no change"}}, "notes": ["every interface is clean and at 0 K; the search lets the outer 3 to 4 Å of each crystal mix, which for a reactive metal can take up most or all of the contact, as that may be only 11 Å thick", "the search is short and can miss the lowest arrangement, and the barriers have no image lowering or band bending", "the k-mesh is shifted to leave out the zone's centre, so states at a band's very edge aren't sampled; a negative barrier means that the Fermi level lies in the band, and its size is rough", "VASP supplied the band edges' small steps from the k-mesh to the true extrema, and the spin–orbit shift"], "caution": "Some of these results are doubtful; see the notes after them.", "electron_barrier_eV": -0.42, "hole_barrier_eV": 1.66, "hse06_band_gap_eV": 1.24, "interface_energy_J_per_m2": -2.82, "interface_energy_with_no_reservoir_J_per_m2": -2.4, "values_are": "means over the cells", "cells_without_a_result": 0, "barrier_standard_error_eV": 0.13, "barrier_standard_error_is": "from the difference between a cell's two interfaces", "chemical_potentials_against_the_elements_eV": {"Cd": -0.57, "Te": -0.57, "Yb": 0.0}, "cells": [{"contact_face": "(311)", "contact_strains_percent": [3.0, -6.8], "area_angstrom2": 64.6, "formula": "Cd20Te27Yb24", "electron_barrier_eV": -0.36, "hole_barrier_eV": 1.6, "interface_energy_J_per_m2": -2.94, "rough_electron_barriers_at_the_semiconductors_upper_and_lower_faces_from_the_field_in_its_middle_eV": [-0.11, -0.61], "depth_of_the_deepest_atom_whose_bonding_differs_from_the_bulks_angstrom": 5.1, "k_mesh": [4, 4, 1], "largest_force_eV_per_angstrom": 0.097, "relaxation_settled": true, "thickest_mixed_layer_angstrom": 6.7, "contact_atoms": 24, "contact_atoms_over_3.6_angstrom_from_the_semiconductors": 1, "structure_from_the_learned_potential": {"lattice_angstrom": [[4.639, 4.639, 0.0], [-9.278, 4.639, 0.0], [0.496, -4.953, 40.044]], "species": ["Te", "Yb", "Yb", "Te", "Te", "Yb", "Te", "Cd", "Yb", "Cd", "Yb", "Yb", "Te", "Te", "Te", "Cd", "Cd", "Cd", "Te", "Te", "Te", "Cd", "Cd", "Cd", "Te", "Te", "Te", "Cd", "Cd", "Cd", "Te", "Te", "Te", "Cd", "Cd", "Cd", "Te", "Te", "Te", "Cd", "Cd", "Cd", "Te", "Te", "Te", "Yb", "Cd", "Cd", "Yb", "Yb", "Te", "Te", "Yb", "Te", "Cd", "Te", "Yb", "Yb", "Te", "Yb", "Yb", "Yb", "Yb", "Yb", "Yb", "Yb", "Yb", "Yb", "Yb", "Yb", "Yb"], "cartesian_positions_angstrom": [[0.676, 1.556, -15.525], [-1.305, 4.071, -14.59], [-5.878, 5.716, -13.663], [1.249, 6.148, -14.307], [-2.825, 7.872, -12.346], [3.951, 5.208, -12.652], [1.768, 2.991, -11.658], [-3.523, 4.846, -11.637], [-0.11, 6.256, -11.449], [-1.549, 2.974, -10.741], [-6.792, 4.927, -9.617], [2.334, 4.604, -8.914], [-4.602, 7.046, -8.409], [0.003, 7.015, -8.339], [0.095, 2.22, -8.142], [-2.304, 2.412, -6.526], [-2.316, 6.908, -6.594], [2.562, 2.281, -6.426], [-2.32, 4.639, -4.92], [-6.959, 4.639, -4.92], [2.32, 4.639, -4.92], [0.0, 0.0, -3.28], [0.0, 4.639, -3.28], [-4.639, 4.639, -3.28], [0.0, 2.32, -1.64], [0.0, 6.959, -1.64], [-4.639, 6.959, -1.64], [-2.32, 6.959, 0.0], [2.32, 2.32, 0.0], [-2.32, 2.32, 0.0], [-6.959, 4.639, 1.64], [2.32, 4.639, 1.64], [-2.32, 4.639, 1.64], [0.0, 4.639, 3.28], [-4.639, 4.639, 3.28], [0.0, 0.0, 3.28], [0.0, 6.959, 4.92], [-4.639, 6.959, 4.92], [0.0, 2.32, 4.92], [2.404, 2.243, 6.502], [-2.394, 2.251, 6.48], [-2.325, 7.061, 6.546], [-2.058, 4.648, 8.159], [-7.121, 4.674, 8.297], [2.284, 4.556, 8.461], [-0.062, 2.203, 8.88], [-4.528, 4.113, 9.399], [0.014, 6.106, 9.721], [2.663, 3.848, 11.68], [-6.73, 3.734, 11.939], [-4.376, 6.069, 11.694], [0.229, 1.616, 11.946], [-2.226, 3.752, 12.513], [0.305, 5.873, 12.739], [2.453, 4.432, 14.874], [-7.042, 3.92, 15.244], [-4.892, 6.351, 14.842], [0.341, 1.972, 15.234], [-2.367, 4.326, 15.745], [-3.005, 6.625, 18.106], [-6.098, 9.002, 17.864], [0.162, 6.576, 15.877], [-7.323, 5.666, 19.444], [-0.543, 3.765, 18.65], [-4.374, 3.323, 19.856], [2.633, 5.568, 21.269], [-1.362, 5.177, 22.062], [-4.461, 7.263, 21.535], [-2.694, 2.507, 24.494], [-6.027, 4.075, 23.441], [1.002, 2.522, 22.975]]}, "structure_relaxed_in_r2scan": {"lattice_angstrom": [[4.639, 4.639, 0.0], [-9.278, 4.639, 0.0], [0.462, -3.866, 37.687]], "species": ["Te", "Yb", "Yb", "Te", "Te", "Yb", "Te", "Cd", "Yb", "Cd", "Yb", "Yb", "Te", "Te", "Te", "Cd", "Cd", "Cd", "Te", "Te", "Te", "Cd", "Cd", "Cd", "Te", "Te", "Te", "Cd", "Cd", "Cd", "Te", "Te", "Te", "Cd", "Cd", "Cd", "Te", "Te", "Te", "Cd", "Cd", "Cd", "Te", "Te", "Te", "Yb", "Cd", "Cd", "Yb", "Yb", "Te", "Te", "Yb", "Te", "Cd", "Te", "Yb", "Yb", "Te", "Yb", "Yb", "Yb", "Yb", "Yb", "Yb", "Yb", "Yb", "Yb", "Yb", "Yb", "Yb"], "cartesian_positions_angstrom": [[0.88, 0.81, -14.98], [-0.328, 3.475, -13.8], [-5.81, 5.408, -13.302], [1.716, 5.831, -14.366], [-2.761, 7.802, -11.678], [3.936, 4.703, -12.407], [1.821, 2.686, -11.486], [-2.825, 4.724, -12.521], [0.108, 6.625, -11.695], [-1.541, 2.766, -10.798], [-6.894, 4.929, -9.23], [2.166, 4.601, -8.946], [-4.756, 7.102, -8.32], [-0.033, 6.994, -8.456], [-0.006, 2.245, -8.148], [-2.436, 2.408, -6.584], [-2.356, 6.883, -6.675], [2.391, 2.317, -6.426], [-2.32, 4.639, -4.92], [-6.959, 4.639, -4.92], [2.32, 4.639, -4.92], [0.0, 0.0, -3.28], [0.0, 4.639, -3.28], [-4.639, 4.639, -3.28], [0.0, 2.32, -1.64], [0.0, 6.959, -1.64], [-4.639, 6.959, -1.64], [-2.32, 6.959, 0.0], [2.32, 2.32, 0.0], [-2.32, 2.32, 0.0], [-6.959, 4.639, 1.64], [2.32, 4.639, 1.64], [-2.32, 4.639, 1.64], [0.0, 4.639, 3.28], [-4.639, 4.639, 3.28], [0.0, 0.0, 3.28], [0.0, 6.959, 4.92], [-4.639, 6.959, 4.92], [0.0, 2.32, 4.92], [2.381, 2.191, 6.582], [-2.391, 2.362, 6.66], [-2.302, 6.858, 6.626], [-1.6, 4.856, 8.618], [-7.152, 4.491, 8.312], [2.531, 3.749, 9.025], [-0.211, 1.881, 8.84], [-4.426, 4.123, 9.371], [0.912, 6.134, 8.933], [2.312, 3.845, 12.08], [-6.839, 3.792, 11.683], [-4.591, 6.204, 11.741], [-0.046, 1.594, 11.912], [-2.292, 3.984, 11.934], [0.106, 6.146, 12.238], [2.102, 3.529, 15.531], [-6.884, 3.801, 14.962], [-4.793, 6.211, 14.755], [-0.14, 1.103, 14.943], [-2.379, 4.188, 15.247], [-2.726, 6.576, 17.506], [-6.428, 9.423, 18.196], [0.271, 6.322, 15.273], [-6.945, 5.583, 17.863], [-0.362, 3.612, 17.618], [-3.776, 3.135, 18.919], [1.734, 4.694, 21.895], [-1.282, 5.448, 20.497], [-4.768, 7.357, 20.318], [-2.38, 3.224, 22.958], [-6.021, 4.193, 21.541], [0.215, 1.823, 20.764]]}}, {"contact_face": "(100)", "contact_strains_percent": [-0.3, -0.3], "area_angstrom2": 107.6, "formula": "Cd34Te43Yb42", "electron_barrier_eV": -0.52, "hole_barrier_eV": 1.76, "interface_energy_J_per_m2": -2.72, "rough_electron_barriers_at_the_semiconductors_upper_and_lower_faces_from_the_field_in_its_middle_eV": [-0.63, -0.41], "depth_of_the_deepest_atom_whose_bonding_differs_from_the_bulks_angstrom": 5.2, "k_mesh": [4, 4, 1], "largest_force_eV_per_angstrom": 0.179, "relaxation_settled": false, "thickest_mixed_layer_angstrom": 7.4, "contact_atoms": 42, "contact_atoms_over_3.6_angstrom_from_the_semiconductors": 1, "structure_from_the_learned_potential": {"lattice_angstrom": [[4.639, 9.278, 0.0], [-9.278, 4.639, 0.0], [4.314, 0.917, 39.256]], "species": ["Te", "Te", "Te", "Te", "Te", "Yb", "Yb", "Yb", "Yb", "Yb", "Cd", "Yb", "Cd", "Cd", "Te", "Te", "Cd", "Yb", "Yb", "Cd", "Yb", "Yb", "Yb", "Yb", "Te", "Te", "Te", "Te", "Te", "Cd", "Cd", "Cd", "Cd", "Cd", "Te", "Te", "Te", "Te", "Te", "Cd", "Cd", "Cd", "Cd", "Cd", "Te", "Te", "Te", "Te", "Te", "Cd", "Cd", "Cd", "Cd", "Cd", "Te", "Te", "Te", "Te", "Te", "Cd", "Cd", "Cd", "Cd", "Cd", "Te", "Te", "Te", "Te", "Te", "Cd", "Cd", "Cd", "Cd", "Cd", "Te", "Te", "Te", "Te", "Te", "Yb", "Yb", "Yb", "Yb", "Yb", "Yb", "Yb", "Cd", "Cd", "Te", "Te", "Yb", "Cd", "Cd", "Te", "Yb", "Yb", "Yb", "Yb", "Yb", "Yb", "Te", "Te", "Te", "Yb", "Yb", "Yb", "Yb", "Yb", "Yb", "Yb", "Yb", "Yb", "Yb", "Yb", "Yb", "Yb", "Yb", "Yb", "Yb"], "cartesian_positions_angstrom": [[3.003, 7.418, -16.328], [-0.746, 5.797, -15.551], [0.11, 1.724, -15.328], [-3.946, 8.39, -15.112], [0.096, 11.089, -15.449], [-3.026, 12.231, -14.864], [-3.651, 4.818, -14.206], [-1.275, 8.841, -13.456], [2.424, 9.542, -13.81], [-6.227, 10.248, -13.749], [-6.812, 5.595, -13.326], [-0.052, 3.914, -12.874], [-4.539, 13.097, -11.944], [1.128, 7.165, -11.766], [-1.983, 6.362, -11.71], [-2.774, 2.618, -11.798], [-3.693, 10.419, -11.786], [-5.874, 3.244, -11.093], [-4.898, 7.416, -11.687], [-7.98, 6.245, -10.832], [2.47, 9.451, -9.633], [2.318, 4.864, -9.505], [-2.124, 9.025, -9.356], [-2.331, 4.579, -9.154], [0.111, 6.968, -8.289], [-4.66, 11.648, -8.441], [-0.012, 11.472, -8.257], [-4.594, 6.976, -8.383], [-0.032, 2.455, -8.262], [2.466, 6.966, -6.498], [-2.331, 2.288, -6.448], [-2.266, 6.971, -6.469], [-2.423, 11.641, -6.569], [-6.91, 6.929, -6.546], [2.32, 9.278, -4.92], [-2.32, 4.639, -4.92], [-2.32, 9.278, -4.92], [-6.959, 4.639, -4.92], [-6.959, 9.278, -4.92], [-4.639, 9.278, -3.28], [0.0, 0.0, -3.28], [0.0, 4.639, -3.28], [0.0, 9.278, -3.28], [-4.639, 4.639, -3.28], [-4.639, 11.598, -1.64], [0.0, 2.32, -1.64], [0.0, 6.959, -1.64], [0.0, 11.598, -1.64], [-4.639, 6.959, -1.64], [-2.32, 6.959, 0.0], [-2.32, 11.598, 0.0], [-6.959, 6.959, 0.0], [2.32, 6.959, 0.0], [-2.32, 2.32, 0.0], [-2.32, 9.278, 1.64], [-6.959, 4.639, 1.64], [-6.959, 9.278, 1.64], [2.32, 9.278, 1.64], [-2.32, 4.639, 1.64], [0.0, 4.639, 3.28], [0.0, 9.278, 3.28], [-4.639, 4.639, 3.28], [-4.639, 9.278, 3.28], [0.0, 0.0, 3.28], [0.0, 6.959, 4.92], [0.0, 11.598, 4.92], [-4.639, 6.959, 4.92], [-4.639, 11.598, 4.92], [0.0, 2.32, 4.92], [-6.919, 6.797, 6.578], [2.319, 6.526, 6.629], [-2.297, 1.436, 6.207], [-2.347, 6.908, 6.542], [-2.328, 11.375, 6.405], [-7.163, 4.393, 8.247], [-2.318, 4.827, 8.637], [-2.214, 9.241, 8.411], [2.255, 9.375, 8.658], [-6.776, 8.553, 9.08], [-4.838, 11.318, 8.911], [0.319, 6.717, 8.987], [-4.585, 2.412, 8.98], [-0.147, 2.192, 9.36], [-5.085, 6.071, 10.104], [-1.712, 9.455, 11.675], [-2.028, 4.696, 11.995], [-7.677, 4.789, 11.894], [1.533, 10.823, 11.898], [-4.508, 11.171, 12.028], [0.376, 6.899, 12.173], [-7.008, 8.88, 12.352], [-5.267, 3.348, 12.189], [-0.356, 2.024, 12.466], [-3.844, 7.309, 12.765], [2.919, 8.46, 13.692], [-5.816, 5.623, 14.647], [-3.627, 10.286, 15.037], [-1.365, 7.107, 14.972], [0.314, 11.143, 14.976], [-0.485, 2.933, 15.38], [-6.65, 8.769, 15.609], [-8.532, 4.347, 15.878], [1.234, 8.273, 16.486], [-2.451, 1.418, 18.493], [-5.426, 12.102, 18.259], [-6.311, 2.89, 18.157], [-1.23, 8.43, 18.772], [0.769, 5.337, 18.019], [-7.879, 6.296, 18.547], [-4.819, 8.367, 18.278], [-3.134, 4.96, 17.601], [1.461, 7.461, 21.347], [-6.907, 8.547, 21.821], [-3.681, 10.574, 21.286], [-1.962, 7.52, 22.746], [-1.254, 4.161, 20.981], [-9.383, 4.922, 21.743], [-4.844, 5.554, 20.984], [-4.52, 1.726, 21.458]]}, "structure_relaxed_in_r2scan": {"lattice_angstrom": [[4.639, 9.278, 0.0], [-9.278, 4.639, 0.0], [4.376, 0.925, 38.681]], "species": ["Te", "Te", "Te", "Te", "Te", "Yb", "Yb", "Yb", "Yb", "Yb", "Cd", "Yb", "Cd", "Cd", "Te", "Te", "Cd", "Yb", "Yb", "Cd", "Yb", "Yb", "Yb", "Yb", "Te", "Te", "Te", "Te", "Te", "Cd", "Cd", "Cd", "Cd", "Cd", "Te", "Te", "Te", "Te", "Te", "Cd", "Cd", "Cd", "Cd", "Cd", "Te", "Te", "Te", "Te", "Te", "Cd", "Cd", "Cd", "Cd", "Cd", "Te", "Te", "Te", "Te", "Te", "Cd", "Cd", "Cd", "Cd", "Cd", "Te", "Te", "Te", "Te", "Te", "Cd", "Cd", "Cd", "Cd", "Cd", "Te", "Te", "Te", "Te", "Te", "Yb", "Yb", "Yb", "Yb", "Yb", "Yb", "Yb", "Cd", "Cd", "Te", "Te", "Yb", "Cd", "Cd", "Te", "Yb", "Yb", "Yb", "Yb", "Yb", "Yb", "Te", "Te", "Te", "Yb", "Yb", "Yb", "Yb", "Yb", "Yb", "Yb", "Yb", "Yb", "Yb", "Yb", "Yb", "Yb", "Yb", "Yb", "Yb"], "cartesian_positions_angstrom": [[2.932, 7.377, -16.046], [-0.805, 5.787, -15.41], [0.039, 1.763, -15.246], [-4.098, 8.352, -14.9], [0.084, 10.992, -15.234], [-3.032, 12.241, -14.772], [-3.684, 4.778, -14.124], [-1.319, 8.661, -13.49], [2.444, 9.573, -13.667], [-6.117, 10.369, -13.459], [-6.758, 5.526, -13.25], [-0.013, 3.95, -12.84], [-4.498, 13.07, -11.878], [1.119, 7.201, -11.733], [-2.026, 6.336, -11.624], [-2.705, 2.672, -11.734], [-3.529, 10.352, -11.782], [-5.807, 3.191, -11.14], [-4.89, 7.413, -11.697], [-7.838, 6.301, -10.792], [2.578, 9.5, -9.66], [2.402, 4.89, -9.607], [-2.118, 8.951, -9.372], [-2.392, 4.592, -9.113], [0.183, 6.969, -8.42], [-4.661, 11.65, -8.493], [-0.04, 11.421, -8.334], [-4.656, 6.983, -8.47], [-0.055, 2.525, -8.32], [2.457, 6.964, -6.572], [-2.342, 2.289, -6.521], [-2.263, 6.974, -6.593], [-2.43, 11.627, -6.631], [-6.939, 6.942, -6.611], [2.32, 9.278, -4.92], [-2.32, 4.639, -4.92], [-2.32, 9.278, -4.92], [-6.959, 4.639, -4.92], [-6.959, 9.278, -4.92], [-4.639, 9.278, -3.28], [0.0, 0.0, -3.28], [0.0, 4.639, -3.28], [0.0, 9.278, -3.28], [-4.639, 4.639, -3.28], [-4.639, 11.598, -1.64], [0.0, 2.32, -1.64], [0.0, 6.959, -1.64], [0.0, 11.598, -1.64], [-4.639, 6.959, -1.64], [-2.32, 6.959, 0.0], [-2.32, 11.598, 0.0], [-6.959, 6.959, 0.0], [2.32, 6.959, 0.0], [-2.32, 2.32, 0.0], [-2.32, 9.278, 1.64], [-6.959, 4.639, 1.64], [-6.959, 9.278, 1.64], [2.32, 9.278, 1.64], [-2.32, 4.639, 1.64], [0.0, 4.639, 3.28], [0.0, 9.278, 3.28], [-4.639, 4.639, 3.28], [-4.639, 9.278, 3.28], [0.0, 0.0, 3.28], [0.0, 6.959, 4.92], [0.0, 11.598, 4.92], [-4.639, 6.959, 4.92], [-4.639, 11.598, 4.92], [0.0, 2.32, 4.92], [-6.932, 6.783, 6.675], [2.308, 6.498, 6.686], [-2.305, 1.397, 6.257], [-2.341, 6.895, 6.633], [-2.323, 11.401, 6.482], [-7.163, 4.369, 8.381], [-2.346, 4.855, 8.812], [-2.162, 9.304, 8.544], [2.259, 9.383, 8.755], [-6.792, 8.519, 9.253], [-4.857, 11.255, 8.978], [0.295, 6.752, 9.031], [-4.553, 2.413, 9.094], [-0.157, 2.187, 9.407], [-5.167, 5.99, 10.26], [-1.747, 9.514, 11.803], [-2.055, 4.75, 12.146], [-7.73, 4.751, 11.988], [1.562, 10.898, 11.952], [-4.609, 11.121, 12.068], [0.324, 6.939, 12.176], [-7.077, 8.929, 12.425], [-5.221, 3.362, 12.244], [-0.346, 2.138, 12.444], [-3.876, 7.324, 12.769], [2.965, 8.546, 13.621], [-5.762, 5.573, 14.629], [-3.679, 10.283, 15.012], [-1.402, 7.188, 14.974], [0.313, 11.091, 14.992], [-0.521, 2.938, 15.373], [-6.69, 8.587, 15.63], [-8.491, 4.309, 15.839], [1.293, 8.219, 16.36], [-2.441, 1.344, 18.349], [-5.414, 12.06, 18.149], [-6.346, 2.935, 18.038], [-1.194, 8.466, 18.592], [0.775, 5.366, 17.925], [-7.84, 6.339, 18.289], [-4.75, 8.302, 18.121], [-3.088, 4.878, 17.512], [1.45, 7.548, 21.147], [-6.92, 8.649, 21.436], [-3.617, 10.534, 21.044], [-1.956, 7.462, 22.388], [-1.232, 4.115, 20.779], [-9.274, 4.892, 21.382], [-4.892, 5.541, 20.76], [-4.544, 1.747, 21.198]]}}, {"contact_face": "(100)", "contact_strains_percent": [-6.0, -6.0], "area_angstrom2": 107.6, "formula": "Cd35Te44Yb39", "electron_barrier_eV": -0.37, "hole_barrier_eV": 1.61, "interface_energy_J_per_m2": -2.79, "rough_electron_barriers_at_the_semiconductors_upper_and_lower_faces_from_the_field_in_its_middle_eV": [-0.11, -0.62], "depth_of_the_deepest_atom_whose_bonding_differs_from_the_bulks_angstrom": 5.0, "k_mesh": [4, 4, 1], "largest_force_eV_per_angstrom": 0.126, "relaxation_settled": false, "thickest_mixed_layer_angstrom": 8.8, "contact_atoms": 39, "contact_atoms_over_3.6_angstrom_from_the_semiconductors": 1, "structure_from_the_learned_potential": {"lattice_angstrom": [[4.639, 9.278, 0.0], [-9.278, 4.639, 0.0], [2.141, 1.201, 39.561]], "species": ["Te", "Te", "Te", "Yb", "Yb", "Yb", "Yb", "Yb", "Yb", "Cd", "Yb", "Te", "Cd", "Te", "Yb", "Yb", "Te", "Cd", "Te", "Yb", "Cd", "Yb", "Cd", "Yb", "Yb", "Yb", "Te", "Te", "Te", "Te", "Te", "Cd", "Cd", "Cd", "Cd", "Cd", "Te", "Te", "Te", "Te", "Te", "Cd", "Cd", "Cd", "Cd", "Cd", "Te", "Te", "Te", "Te", "Te", "Cd", "Cd", "Cd", "Cd", "Cd", "Te", "Te", "Te", "Te", "Te", "Cd", "Cd", "Cd", "Cd", "Cd", "Te", "Te", "Te", "Te", "Te", "Cd", "Cd", "Cd", "Cd", "Cd", "Te", "Te", "Te", "Te", "Te", "Yb", "Yb", "Yb", "Cd", "Yb", "Te", "Yb", "Cd", "Cd", "Te", "Te", "Yb", "Yb", "Yb", "Yb", "Cd", "Te", "Yb", "Cd", "Te", "Te", "Yb", "Yb", "Yb", "Yb", "Yb", "Yb", "Te", "Yb", "Yb", "Yb", "Yb", "Yb", "Yb", "Yb", "Yb", "Yb"], "cartesian_positions_angstrom": [[-4.857, 10.09, -16.154], [0.741, 7.226, -16.381], [-3.364, 6.126, -15.767], [1.965, 9.935, -14.824], [-3.538, 12.966, -15.56], [-1.872, 8.979, -16.247], [-0.844, 4.524, -15.112], [-6.211, 7.205, -15.248], [-4.708, 3.598, -14.168], [-0.02, 1.91, -16.695], [2.287, 6.164, -13.796], [-1.126, 9.829, -13.296], [-7.023, 4.999, -12.384], [-5.567, 8.57, -12.194], [-2.891, 7.05, -12.586], [-1.631, 2.519, -11.49], [-0.23, 5.539, -11.935], [0.367, 1.874, -13.784], [3.066, 8.584, -12.012], [-3.566, 11.196, -11.642], [-4.593, 4.235, -11.106], [0.152, 8.789, -10.538], [-2.993, 8.682, -9.588], [2.048, 4.705, -9.589], [-7.277, 4.706, -9.083], [-2.227, 5.069, -9.012], [-4.894, 6.831, -8.193], [-4.589, 2.339, -8.538], [-0.123, 2.483, -8.479], [-4.513, 11.365, -8.417], [0.157, 6.927, -7.996], [2.594, 6.978, -6.5], [-2.456, 2.264, -6.576], [-2.425, 7.021, -6.425], [-2.168, 11.504, -6.61], [-7.154, 6.993, -6.414], [2.32, 9.278, -4.92], [-2.32, 4.639, -4.92], [-2.32, 9.278, -4.92], [-6.959, 4.639, -4.92], [-6.959, 9.278, -4.92], [-4.639, 9.278, -3.28], [0.0, 0.0, -3.28], [0.0, 4.639, -3.28], [0.0, 9.278, -3.28], [-4.639, 4.639, -3.28], [-4.639, 11.598, -1.64], [0.0, 2.32, -1.64], [0.0, 6.959, -1.64], [0.0, 11.598, -1.64], [-4.639, 6.959, -1.64], [-2.32, 6.959, 0.0], [-2.32, 11.598, 0.0], [-6.959, 6.959, 0.0], [2.32, 6.959, 0.0], [-2.32, 2.32, 0.0], [-2.32, 9.278, 1.64], [-6.959, 4.639, 1.64], [-6.959, 9.278, 1.64], [2.32, 9.278, 1.64], [-2.32, 4.639, 1.64], [0.0, 4.639, 3.28], [0.0, 9.278, 3.28], [-4.639, 4.639, 3.28], [-4.639, 9.278, 3.28], [0.0, 0.0, 3.28], [0.0, 6.959, 4.92], [0.0, 11.598, 4.92], [-4.639, 6.959, 4.92], [-4.639, 11.598, 4.92], [0.0, 2.32, 4.92], [-6.922, 7.039, 6.433], [2.341, 6.927, 6.617], [-2.448, 2.158, 6.528], [-2.234, 6.999, 6.526], [-2.332, 11.694, 6.598], [-2.473, 9.304, 8.147], [-2.358, 4.538, 8.126], [2.511, 9.25, 8.331], [-6.966, 9.226, 8.359], [-6.826, 4.845, 8.36], [-0.012, 2.348, 8.806], [-4.446, 7.066, 9.269], [-0.065, 9.198, 10.108], [-2.894, 3.743, 10.923], [1.234, 5.331, 11.363], [-1.655, 6.623, 11.305], [-6.91, 4.588, 11.541], [-0.725, 1.833, 11.996], [2.488, 8.438, 12.36], [-5.873, 7.762, 12.117], [-1.84, 10.757, 12.274], [-4.583, 10.381, 13.71], [-3.809, 5.868, 13.507], [-3.691, 2.173, 13.579], [-0.668, 8.125, 13.797], [4.796, 9.092, 13.998], [1.671, 5.812, 14.852], [1.367, 2.661, 14.702], [-6.404, 3.874, 14.838], [-3.342, 8.079, 15.83], [-1.814, 4.021, 15.308], [-1.128, 10.378, 16.958], [2.32, 8.734, 15.897], [-4.439, 5.078, 17.223], [-0.58, 6.337, 17.204], [-5.555, 9.873, 17.596], [-3.661, 13.366, 17.559], [-7.462, 7.257, 17.902], [-5.083, 10.647, 21.374], [-1.984, 8.05, 20.478], [1.709, 8.669, 19.705], [-5.445, 6.733, 20.46], [-2.705, 4.113, 21.554], [0.812, 4.77, 20.398], [-6.025, 2.703, 20.366], [-1.587, 2.538, 18.11], [0.327, 0.811, 21.175]]}, "structure_relaxed_in_r2scan": {"lattice_angstrom": [[4.639, 9.278, 0.0], [-9.278, 4.639, 0.0], [2.338, 1.299, 38.686]], "species": ["Te", "Te", "Te", "Yb", "Yb", "Yb", "Yb", "Yb", "Yb", "Cd", "Yb", "Te", "Cd", "Te", "Yb", "Yb", "Te", "Cd", "Te", "Yb", "Cd", "Yb", "Cd", "Yb", "Yb", "Yb", "Te", "Te", "Te", "Te", "Te", "Cd", "Cd", "Cd", "Cd", "Cd", "Te", "Te", "Te", "Te", "Te", "Cd", "Cd", "Cd", "Cd", "Cd", "Te", "Te", "Te", "Te", "Te", "Cd", "Cd", "Cd", "Cd", "Cd", "Te", "Te", "Te", "Te", "Te", "Cd", "Cd", "Cd", "Cd", "Cd", "Te", "Te", "Te", "Te", "Te", "Cd", "Cd", "Cd", "Cd", "Cd", "Te", "Te", "Te", "Te", "Te", "Yb", "Yb", "Yb", "Cd", "Yb", "Te", "Yb", "Cd", "Cd", "Te", "Te", "Yb", "Yb", "Yb", "Yb", "Cd", "Te", "Yb", "Cd", "Te", "Te", "Yb", "Yb", "Yb", "Yb", "Yb", "Yb", "Te", "Yb", "Yb", "Yb", "Yb", "Yb", "Yb", "Yb", "Yb", "Yb"], "cartesian_positions_angstrom": [[-4.892, 10.059, -15.915], [0.675, 7.245, -16.172], [-3.346, 6.168, -15.389], [1.848, 10.008, -14.648], [-3.511, 12.92, -15.459], [-1.932, 8.966, -15.998], [-0.881, 4.419, -14.84], [-6.284, 7.141, -14.888], [-4.74, 3.555, -14.097], [-0.134, 1.849, -16.404], [2.221, 6.152, -13.678], [-1.206, 9.888, -13.173], [-6.938, 4.903, -12.363], [-5.508, 8.758, -12.059], [-2.945, 7.092, -12.382], [-1.681, 2.595, -11.462], [-0.274, 5.57, -11.853], [0.275, 1.664, -13.605], [2.944, 8.619, -12.012], [-3.648, 11.297, -11.628], [-4.404, 4.409, -11.131], [0.122, 8.736, -10.589], [-2.94, 8.722, -9.58], [2.025, 4.665, -9.532], [-7.177, 4.702, -9.085], [-2.191, 5.044, -8.942], [-4.915, 6.825, -8.273], [-4.548, 2.367, -8.647], [-0.112, 2.444, -8.574], [-4.438, 11.415, -8.483], [0.219, 6.911, -8.094], [2.612, 6.983, -6.582], [-2.433, 2.269, -6.643], [-2.382, 7.035, -6.538], [-2.113, 11.512, -6.673], [-7.15, 6.992, -6.498], [2.32, 9.278, -4.92], [-2.32, 4.639, -4.92], [-2.32, 9.278, -4.92], [-6.959, 4.639, -4.92], [-6.959, 9.278, -4.92], [-4.639, 9.278, -3.28], [0.0, 0.0, -3.28], [0.0, 4.639, -3.28], [0.0, 9.278, -3.28], [-4.639, 4.639, -3.28], [-4.639, 11.598, -1.64], [0.0, 2.32, -1.64], [0.0, 6.959, -1.64], [0.0, 11.598, -1.64], [-4.639, 6.959, -1.64], [-2.32, 6.959, 0.0], [-2.32, 11.598, 0.0], [-6.959, 6.959, 0.0], [2.32, 6.959, 0.0], [-2.32, 2.32, 0.0], [-2.32, 9.278, 1.64], [-6.959, 4.639, 1.64], [-6.959, 9.278, 1.64], [2.32, 9.278, 1.64], [-2.32, 4.639, 1.64], [0.0, 4.639, 3.28], [0.0, 9.278, 3.28], [-4.639, 4.639, 3.28], [-4.639, 9.278, 3.28], [0.0, 0.0, 3.28], [0.0, 6.959, 4.92], [0.0, 11.598, 4.92], [-4.639, 6.959, 4.92], [-4.639, 11.598, 4.92], [0.0, 2.32, 4.92], [-6.923, 7.011, 6.514], [2.333, 6.923, 6.702], [-2.448, 2.202, 6.571], [-2.234, 6.979, 6.595], [-2.342, 11.671, 6.696], [-2.466, 9.266, 8.273], [-2.336, 4.541, 8.192], [2.445, 9.282, 8.386], [-6.985, 9.184, 8.428], [-6.861, 4.868, 8.481], [-0.081, 2.342, 8.888], [-4.372, 6.976, 9.396], [-0.071, 9.195, 10.246], [-3.049, 3.699, 11.059], [1.303, 5.346, 11.391], [-1.565, 6.604, 11.343], [-6.849, 4.618, 11.658], [-0.771, 1.78, 12.018], [2.379, 8.442, 12.441], [-5.815, 7.769, 12.131], [-1.806, 10.776, 12.381], [-4.586, 10.398, 13.68], [-3.749, 5.9, 13.454], [-3.739, 2.18, 13.752], [-0.665, 8.163, 13.793], [4.789, 9.046, 14.03], [1.653, 5.738, 14.728], [1.247, 2.651, 14.53], [-6.334, 3.903, 14.779], [-3.352, 8.067, 15.758], [-1.789, 4.106, 15.164], [-1.122, 10.293, 16.865], [2.296, 8.549, 15.808], [-4.345, 4.893, 17.04], [-0.681, 6.396, 17.085], [-5.615, 9.882, 17.358], [-3.663, 13.368, 17.317], [-7.443, 7.203, 17.642], [-4.991, 10.718, 20.932], [-1.908, 8.214, 20.26], [1.779, 8.625, 19.421], [-5.336, 6.836, 19.999], [-2.591, 4.223, 20.892], [0.915, 4.719, 19.943], [-5.91, 2.879, 19.989], [-1.517, 2.44, 17.772], [0.433, 0.942, 20.664]]}}], "notes_on_the_results": {"notes": ["in cells 1, 2 and 3 the two interfaces together are rich in the semiconductor's anions, as the search could choose among a face's endings and add atoms; a real contact with fewer to draw on could have another barrier", "the relaxation of cells 2 and 3 stopped before it had settled, so those values aren't a fully relaxed interface's", "Yb's 4f shell is in the valence; the metal's lattice, and so the strain energy that the interface energy rests on, depends on how that shell is treated", "a thin film of so reactive a metal may not keep the strain whose energy is taken out of the interface energy, and that strain energy is worth about 0.04 J/m², or 1% of the interface energy", "at electron barriers under 0.12 eV the Fermi level is inside r²SCAN's own conduction band, whose electrons may hold the barrier up", "in all of its cells the two crystals have mixed, so the interface isn't abrupt: the barrier there is that of the mixed layer found, and not of the contact's own crystal and face, and the interface energy includes the heat of that reaction, as far as this thin cell and short search let it go", "the search could add or remove atoms at the chemical potentials given, as if from a reservoir, and the interface energy includes what that gained; had the two crystals been their only source, with pure elements left over, the same cells would give −2.40 J/m², or less if those elements reacted in turn", "in cells 1, 2 and 3 the thin contact has sheared, changed its structure or lost its order, as most atoms in its middle have left its crystal's sites, and the interface energy includes what that gained", "the learned potential has this contact's own cell up to 9% from r²SCAN's, so its choice of cells is less sure", "the calculated gap is 0.2 to 0.4 eV narrower than the measured one"]}, "run_times": ["structure search with the learned potential PET-MAD, 5 runs (71 to 120 atoms): 474 to 744 s each on 16 vCPUs (AMD EPYC, Intel Xeon).", "r²SCAN relaxation in our DFT code, 3 runs (71 to 119 atoms): 2,997 to 4,596 s each on 16 vCPUs (AMD EPYC, Intel Xeon).", "r²SCAN single point in our DFT code (71 atoms): 1,819 s on 16 vCPUs (Intel Xeon).", "r²SCAN single point in our DFT code, 2 runs (118 to 119 atoms): 1,522 to 1,563 s each on 60 vCPUs (AMD EPYC).", "r²SCAN relaxation of the bulk contact, strained and unstrained, in our DFT code, 3 runs (1 atoms): 29 to 38 s each on 4 vCPUs (AMD EPYC)."]}